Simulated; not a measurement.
{"formula": "MnCoCuZn", "space_group": "F-43m", "property": "plasma frequency and Fermi velocity", "method": {"name": "r²SCAN", "program": "The DFT code and BoltzTraP2 26.3.1", "known_error": "In our tests on 28 metals, its plasma frequencies missed the measured ones by 13% in the median and were mostly too high, most of all in the magnets Fe and FeSn, at 1.7 and 2.6 times the measured."}, "notes": ["BoltzTraP2 interpolated the bands from 145 irreducible k-points. The sums over the Fermi surface are at 300 K, without spin–orbit coupling. The plasma frequency is Drude's, unscreened. All electrons are taken to have one mean free path λ, which isn't calculated. Correlations that make electrons heavier are left out.", "These are the figures of the magnetic order that is given, and can change much with that order.", "The remaining notes are on the crystal's structure and ground state.", "r²SCAN puts the magnetic metals Cr, Fe and Co too low in energy beside many of their compounds, so one that has been made can seem unstable, most of all where that element is among its competing phases.", "r²SCAN can give a metal moments that are too large, or that the real one lacks, and can choose the wrong order."], "structure": {"cell": {"a": 5.818}, "sites": [["Mn", "4a", 0, 0, 0], ["Co", "4c", 0.25, 0.25, 0.25], ["Cu", "4d", 0.75, 0.75, 0.75], ["Zn", "4b", 0.5, 0.5, 0.5]], "relaxed_in": "r²SCAN", "starting_structure": "a calculated one from the Open Quantum Materials Database"}, "values": {"plasma_frequency_eV": 6.37, "rms_fermi_velocity_1e5_m_per_s": 8.35, "resistivity_times_mean_free_path_1e-16_ohm_m2": 11.0, "spin_polarisation_of_current_percent": 85}, "ground_state": {"method": "r²SCAN", "program": "dft", "energy_above_hull_meV_per_atom": 73, "magnetic_order": "ferromagnetic"}, "notes_on_the_results": {"notes": ["The mean plasma frequency is 6.13 eV for the majority spin and 1.76 eV for the minority spin, which add in squares. In these sums the two spins have 0.17 and 0.11 states per eV and atom, with root-mean-square velocities of 10.3 and 3.68 × 10⁵ m/s. With one relaxation time, the current's spin polarisation is 85%, in favour of the majority spin."]}, "run_times": {"this_property": ["r²SCAN single point with band energies, 3 runs (4 atoms, 16×16×16 k-mesh, spin-polarised): from 43 s (bands at 56 k-points) to 54 s (bands at 320 k-points) on 4 vCPUs (Intel Xeon), summing to 2.4 min.", "BoltzTraP2, band interpolation and Boltzmann transport, 2 runs (4 atoms, 8 bands): 16 s (145 irreducible k-points) and 18 s (56 irreducible k-points) on 4 vCPUs (AMD EPYC).", "Together these used 12 vCPU-minutes."]}}